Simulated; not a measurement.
{"formula": "Rb8Br4Cl3", "space_group": "C2/m", "property": "relaxed structure and formation energy", "method": {"name": "r²SCAN+rVV10", "program": "dft"}, "notes": ["A learned potential took the relaxation's first steps, and DFT finished it. No distortion of lower symmetry was looked for, except any that an order of spins or orbitals brings, so the crystal may be unstable against one.", "A label such as Rb1 counts that element's sites, in the structure's order.", "The formation energy is relative to bcc Rb, solid Br₂ and Cl₂ molecules.", "Our list of phases has no other structure of this formula, so none was compared.", "Its gap is called direct or indirect in the zone of the magnetic cell, which is twice as large as the crystal's primitive cell and folds its bands.", "r²SCAN+rVV10 can choose the wrong magnetic order, or give one to a crystal that really has none."], "structure": {"cell": {"a": 13.466, "b": 13.468, "c": 9.526, "beta": 135}, "sites": [["Rb", "4g", 0, 0.2541, 0], ["Rb", "4h", 0, 0.2478, 0.5], ["Rb", "4i", 0.2518, 0, 0.508], ["Rb", "4i", 0.2522, 0, 0.9958], ["Br", "2a", 0, 0, 0], ["Br", "2d", 0, 0.5, 0.5], ["Br", "4e", 0.25, 0.25, 0], ["Cl", "2b", 0, 0.5, 0], ["Cl", "4f", 0.25, 0.25, 0.5]], "relaxed_in": "r²SCAN+rVV10", "before_relaxation": {"source": "a calculated one from the Alexandria database", "space_group": "C2/m", "cell": {"a": 13.809, "b": 13.814, "c": 9.761, "beta": 134.97}, "sites": [["Rb", "4g", 0, 0.2537, 0], ["Rb", "4h", 0, 0.2501, 0.5], ["Rb", "4i", 0.2534, 0, 0.5077], ["Rb", "4i", 0.2539, 0, 0.9995], ["Br", "2a", 0, 0, 0], ["Br", "2d", 0, 0.5, 0.5], ["Br", "4e", 0.25, 0.25, 0], ["Cl", "2b", 0, 0.5, 0], ["Cl", "4f", 0.25, 0.25, 0.5]]}}, "values": {"formation_energy_eV_per_atom": -1.94, "energy_above_hull_meV_per_atom": 31, "cohesive_energy_eV_per_atom": 3.04, "band_gap_eV": 0.61, "gap_is_direct": false, "least_direct_gap_eV": 0.82, "density_g_per_cm3": 3.02, "volume_Å3_per_atom": 40.72, "magnetic_order": "antiferromagnetic", "kind_of_order_is_decided_in_this_method": true, "net_moment_μB_per_formula_unit": 0.0, "dimensions_of_bonding": 3, "is_polar": false, "nearest_neighbours_Å": {"Rb–Cl": 3.31, "Rb–Br": 3.37}, "neighbours": {"Rb1": "3 Cl (1 at 3.31 and 2 at 3.37 Å) and 3 Br (2 at 3.37 and 1 at 3.42 Å) [RbCl₃Br₃ octahedron]", "Rb2": "2 Cl at 3.37 Å and 3 Br (2 at 3.37 and 1 at 3.40 Å) [RbCl₂Br₃ square pyramid]", "Rb3": "3 Cl (1 at 3.31 and 2 at 3.37 Å) and 2 Br at 3.40 and 3.42 Å [RbCl₃Br₂ square pyramid]", "Rb4": "1 Cl at 3.31 Å and 4 Br (2 at 3.37, 1 at 3.40 and 1 at 3.42 Å) [RbClBr₄ square pyramid]", "Br1": "6 Rb at 3.42 Å", "Br2": "6 Rb at 3.40 Å", "Br3": "6 Rb at 3.37 Å", "Cl1": "6 Rb at 3.31 Å", "Cl2": "6 Rb at 3.37 Å"}, "lowest_mixture_of_other_formulas": [{"formula": "RbBr", "space_group": "Pm-3m", "share_of_atoms": 0.533, "formation_energy_eV_per_atom": -1.985, "structure_is_from": "the Materials Project"}, {"formula": "RbCl", "space_group": "Pm-3m", "share_of_atoms": 0.4, "formation_energy_eV_per_atom": -2.282, "structure_is_from": "the Materials Project"}, {"formula": "Rb", "share_of_atoms": 0.067}], "energy_above_that_mixture_meV_per_atom": 31}, "notes_on_the_results": {"notes": ["The hull is built from a list of measured and predicted phases of these elements, in the same method. Most of those were relaxed by a learned potential and then loosely by DFT, which in a few left the potential's cell as it was. Unlike the crystal, the competing phases and elements weren't searched for opposed orders of spins that no one atom holds, which could lower some of them.", "The RbBr in the mixture lies 3 meV per atom below its usual form, which is in space group Fm-3m (COD 9009737).", "The RbCl in the mixture lies 5 meV per atom below its usual form, which is in space group Fm-3m (COD 9009736).", "The relaxed crystal is itself among the listed phases, one from Alexandria.", "Each spin is spread over several atoms or lies between them. The spin density's absolute value adds up to 0.95 μB per formula unit, and the moments within atomic spheres, without their signs, to 0.11. The state that counts as parallel spins has a net moment of 1.00 μB per formula unit."], "on_the_method": {"known_error": "On compounds with a large volume per atom in our tests, it missed measured formation enthalpies by 0.06 eV per atom and volumes by 1.7% on average. Its competing phases and elements may have used any of our builds. Put on one zero, their energies agreed within 0.13 meV per atom in nine of ten, but about one magnetic run in fifty ended in another state."}}, "run_times": {"relaxation_and_ground_state": ["The learned potential PET-MAD, first guess at the structure, which DFT may not use (15 atoms): 12 s on 4 vCPUs (AMD EPYC).", "r²SCAN+rVV10 single point, 2 runs (15 atoms): 10 s (3×3×3 k-mesh, light settings) and 21 s (16 k-points, spin-polarised) on 4 vCPUs (Intel Xeon).", "r²SCAN+rVV10 single point, 13 runs (spin-polarised, light settings): from 3 s (15 atoms, 3×3×3 k-mesh) to 31 s (30 atoms, 24 k-points) on 16 vCPUs, summing to 2.5 min.", "r²SCAN+rVV10 relaxation, 6 runs (15 atoms): from 6 s (3×3×3 k-mesh, 4 steps) to 23 s (3×3×3 k-mesh, spin-polarised, 5 steps) on 16 vCPUs, summing to 98 s.", "r²SCAN+rVV10 single point, 18 runs (spin-polarised): from 9 s (15 atoms, 2×2×2 k-mesh, light settings) to 4.0 min (30 atoms, 32 k-points) on 4 vCPUs, summing to 16 min.", "r²SCAN+rVV10 single point, 4 runs (30 atoms, spin-polarised): from 42 s (32 k-points) to 4.3 min (96 k-points) on 16 vCPUs (Intel Xeon), summing to 8.8 min.", "r²SCAN+rVV10 relaxation (30 atoms, 32 k-points, spin-polarised, 2 steps): 1.9 min on 16 vCPUs (Intel Xeon).", "r²SCAN+rVV10 single point with band energies, 2 runs (30 atoms, 32 k-points, spin-polarised): 42 s (bands at 10 k-points) and 2.3 min (bands at 44 k-points) on 16 vCPUs (Intel Xeon).", "Together these used 5.9 vCPU-hours."]}}